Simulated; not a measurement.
{"formula": "MnTiO3", "space_group": "R-3", "property": "an error bar on a formation energy", "method": {"name": "BEEF-vdW's ensemble, starting from the crystal as relaxed in r²SCAN+U (U = 1.7 eV on Mn and 1.4 eV on Ti)", "program": "VASP 6.6.1", "settings": {"compare": "elements"}, "run_in": "BEEF-vdW", "as_run": ["Energies in BEEF-vdW, by VASP. Each spread is one standard deviation over its ensemble of functionals, with the structures and densities held.", "The crystal was relaxed again in BEEF-vdW, from its ground state's magnetic order, and its volume grew by 2.2%."], "by_quantity": ["formation energy: BEEF-vdW, with its ensemble's spread"], "in_general": "The crystal, its elements and competing phases are relaxed in BEEF-vdW, a trained functional with an ensemble of variants (Wellendorff et al., 2012). Of our 124 nonmagnetic compounds, 65% had a measured enthalpy within one spread. BEEF-vdW's formation enthalpies were 0.18 eV per atom too shallow for insulators, 0.12 for carbides, nitrides and borides, and about right for intermetallics. The spread misses errors that all variants share, as in NiO. VASP gives the energies, their parts, forces and stresses, and ASE makes the ensemble's members from the parts. Our own scripts step the structures to their minima, take differences between phases, and work out the members' spread and shares."}, "notes": ["Energies in BEEF-vdW, by VASP. Each spread is one standard deviation over its ensemble of functionals, with the structures and densities held.", "It wasn't set against any competing phase.", "All the ensemble's functionals are GGAs, so its spread leaves out what a U or exact exchange would do to d or f electrons with moments. Our 124 test compounds had no moments."], "values": {"formation_energy_in_BEEF-vdW_in_eV_per_atom": -2.496, "spread_of_the_formation_energy_over_BEEF-vdW's_ensemble_in_eV_per_atom": 0.29}, "structure": {"cell": {"a": 5.143, "c": 14.29}, "sites": [["Mn", "6c", 0, 0, 0.1408], ["Ti", "6c", 0, 0, 0.3525], ["O", "18f", 0.015, 0.3775, 0.9227]], "relaxed_in": "r²SCAN+U (U = 1.7 eV on Mn and 1.4 eV on Ti)", "starting_structure": "a measured one from the Crystallography Open Database"}, "notes_on_the_results": {"notes": ["The crystal was relaxed again in BEEF-vdW, from its ground state's magnetic order, and its volume grew by 2.2%.", "Formation energy: −2.496 eV per atom, with a spread of 0.290, from α-Mn (space group I-43m, taken as ferrimagnetic, unlike the real metal), hcp Ti (space group P6_3/mmc) and O₂ molecules.", "BEEF-vdW is run without the Hubbard U that the ground state had on Mn and Ti, so a partly filled shell's gap may shrink or close."], "on_the_method": {"uncertainty_of_the_calculation": {"formation energy": "0.29 eV per atom"}}}, "run_times": {"this_calculation": ["VASP, BEEF-vdW single point, 2 runs (10 atoms, spin-polarised): 53 s (50 k-points, light settings) and 3.1 min (200 k-points) on 16 vCPUs (AMD EPYC).", "The learned potential PET-OMat, finite-difference Hessian to precondition DFT's relaxation (10 atoms): 10 s on 4 vCPUs (Intel Xeon).", "VASP, BEEF-vdW relaxation (10 atoms, 50 k-points, spin-polarised, 4 steps): 3.2 min on 16 vCPUs (AMD EPYC).", "VASP, BEEF-vdW single point with its error ensemble, 3 runs: from 30 s (2 atoms, 3,888 k-points) to 4.4 min (2 atoms, 1 k-point, spin-polarised) on 16 vCPUs, summing to 8.0 min.", "VASP, BEEF-vdW single point with its error ensemble (29 atoms, 6×6×6 k-mesh, spin-polarised): 30 min on 32 vCPUs (AMD EPYC).", "Together these used 20 vCPU-hours."]}}